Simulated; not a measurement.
{"material": "amorphous Ge₂₀Se₈₀", "family": "selector and phase-change alloys", "design": {"base": "Se", "second": "Ge", "second_percent": 20, "third": null, "third_percent": 0, "fourth": null, "fourth_percent": 0}, "nominal_atomic_percent": {"Ge": 20.0, "Se": 80.0}, "method": "One cell of this glass, which learned potentials quenched from the melt and DFT then relaxed. One cell's values scatter about the glass's. The melts were cooled under a load, which was chosen to bring six trial glasses near their measured densities. So fast a quench leaves more disorder than a real glass has, and the composition may really crystallise or unmix. VASP then calculated the cells in r²SCAN+rVV10 at one k-point, without spin. A cell counts as relaxed if no force is over 0.15 eV/Å. A learned potential proposes how the ions follow a strain or a field, and directions in which it slides are pinned. That can leave one cell's modulus a fifth too high. The moduli are Voigt's averages, an upper bound. Neighbours are counted within 0.4 Å of the sum of their covalent radii but not across four-membered rings, and their means are over the atoms. The mean bond length averages each kind of bond's median. The formation energy is from the elements' crystals and molecules, whose runs had their own cutoff and k-meshes, with no correction. The electrons' responses are plain r²SCAN's. The spectrum is of independent electrons on a finer mesh, with the empty bands raised by HSE06's shift. Tauc's line is fitted where α is 100,000 to 400,000 per cm. The index is at 1550 nm, from that spectrum alone. The index leaves out the defects' absorption, below the Tauc gap or under 0.25 eV in r²SCAN. A nearly gapless cell's index can be a fifth from the others'.", "check_against_measurements": {"summary": "Against measurements on chalcogenide films and glasses, this method's mean error, and its root-mean-square error in a change, were: density 3% low and 4% (32 cases, and 1 with no value); Young's modulus 14% low and 20% (32 cases); index 7% high and 11% (18 cases); dielectric constant κ 4% high and 24% (8 cases, and 2 with no value); Tauc gap 22% low and 29% (27 cases). Over amorphous materials of all sorts, they were 1% high and 2% for 50 bond lengths, and 1% high and 13% for 53 coordination numbers. Between like materials the Tauc gap did no better than predicting no change. There were too few cases to judge dielectric constant κ. No formation energy or thermal conductivity was compared.", "properties": {"density": {"bar": "met", "least_change_taken_as_resolved": "10%"}, "Young's modulus": {"bar": "missed, with an error in a change of 20%, against a bar of 13% and 44% for predicting no change", "least_change_taken_as_resolved": "22%"}, "refractive index": {"bar": "missed, with an error in a change of 11%, against a bar of 3.5% and 22% for predicting no change", "least_change_taken_as_resolved": "13%"}, "mean bond length": {"bar": "missed, with an error in a change of 2.7% among films, against a bar of 2% and 22% for predicting no change", "least_change_taken_as_resolved": "4%"}, "mean coordination number": {"bar": "missed, with an error in a change of 13% (15% among films), against a bar of 10% and 69% for predicting no change", "least_change_taken_as_resolved": "17%"}}, "failed": {"Tauc gap, between like materials": "an error in a change of 29%, against a bar of 9% and 24% for predicting no change"}}, "atoms_in_the_cell": {"Ge": 20, "Se": 80}, "density_g_per_cm3": 4.113, "mean_coordination": 2.4, "mean_bond_length_angstrom": 2.377, "formation_energy_ev_per_atom": -0.08, "failures": ["It gave no elastic constants. They came out unstable, which this method's noise can cause."], "structure_from_the_learned_potential": {"cubic_cell_side_angstrom": 14.606, "positions_angstrom": {"Ge": [[4.772, 11.042, 14.071], [9.239, 12.909, 2.402], [2.932, 11.9, 6.995], [8.633, 11.442, 9.149], [11.249, 13.692, 10.174], [6.859, 5.108, 10.745], [10.846, 6.591, 5.25], [5.039, 9.579, 5.011], [12.195, 2.875, 4.676], [12.103, 5.866, 11.452], [12.842, 12.563, 13.363], [7.776, 8.281, 5.079], [12.508, 9.165, 12.252], [12.177, 2.414, 10.186], [8.213, 14.583, 4.775], [1.235, 10.143, 13.089], [12.751, 9.218, 3.702], [6.086, 8.085, 12.362], [0.315, 10.394, 5.43], [13.898, 3.524, 1.789]], "Se": [[8.392, 3.421, 1.649], [9.711, 3.267, 12.783], [11.413, 0.84, 8.585], [7.013, 13.35, 3.159], [4.189, 12.422, 8.922], [4.065, 6.83, 12.578], [5.275, 4.834, 0.191], [14.439, 5.612, 11.883], [1.248, 8.147, 14.418], [0.704, 12.589, 4.612], [7.632, 13.199, 10.398], [1.921, 4.72, 6.794], [10.407, 2.697, 6.062], [3.177, 3.854, 0.246], [7.824, 6.501, 3.587], [11.653, 7.205, 3.109], [2.37, 13.708, 9.794], [0.597, 2.401, 3.48], [11.137, 10.956, 12.975], [7.049, 2.076, 5.019], [9.417, 14.121, 11.65], [7.387, 2.786, 10.757], [2.334, 4.795, 2.273], [3.517, 10.663, 1.456], [4.306, 11.816, 5.07], [6.099, 3.315, 1.888], [3.929, 5.79, 7.389], [14.559, 9.725, 11.172], [7.385, 3.957, 7.403], [10.986, 11.658, 8.988], [3.353, 1.781, 4.865], [12.176, 14.157, 0.383], [8.355, 9.26, 10.036], [11.096, 4.488, 9.813], [13.362, 13.691, 11.292], [2.225, 2.408, 6.85], [3.566, 7.794, 4.339], [0.506, 9.073, 3.475], [4.636, 0.256, 14.419], [0.244, 5.712, 1.809], [7.521, 11.717, 7.049], [12.472, 5.893, 6.789], [6.027, 13.039, 13.847], [3.371, 8.418, 0.79], [4.755, 5.998, 5.204], [5.226, 0.798, 5.84], [14.437, 2.61, 14.281], [3.34, 0.925, 10.836], [11.269, 5.877, 13.686], [2.762, 0.227, 13.073], [7.652, 5.978, 8.676], [3.351, 10.739, 12.174], [14.584, 2.432, 10.033], [11.637, 3.466, 2.382], [12.764, 7.693, 14.158], [7.985, 14.053, 7.095], [11.56, 1.798, 12.436], [8.872, 1.88, 14.54], [11.484, 7.955, 10.499], [6.243, 8.719, 6.871], [1.729, 9.881, 7.264], [5.956, 2.754, 8.858], [12.661, 9.946, 5.966], [4.45, 5.261, 10.842], [13.555, 0.96, 4.357], [6.868, 9.802, 3.491], [10.349, 14.505, 3.819], [9.805, 10.668, 2.981], [1.277, 13.575, 6.676], [9.525, 13.25, 0.148], [14.592, 0.39, 0.318], [7.839, 6.471, 12.419], [9.787, 8.443, 6.293], [6.003, 9.232, 10.277], [12.039, 10.862, 2.182], [6.642, 9.527, 14.136], [13.76, 4.593, 5.315], [9.17, 4.894, 4.848], [0.429, 4.716, 9.818], [0.194, 11.771, 14.479]]}}, "structure_relaxed_by_dft": {"cubic_cell_side_angstrom": 14.639, "positions_angstrom": {"Ge": [[4.82, 11.101, 14.063], [9.279, 12.938, 2.549], [2.994, 12.049, 6.984], [8.663, 11.336, 9.112], [11.191, 13.616, 10.191], [6.92, 5.132, 10.773], [10.949, 6.676, 5.342], [5.06, 9.638, 4.98], [12.274, 2.926, 4.854], [12.232, 5.835, 11.445], [12.791, 12.488, 13.424], [7.834, 8.29, 5.053], [12.57, 9.157, 12.194], [12.084, 2.272, 10.325], [8.214, 14.598, 4.896], [1.261, 10.188, 13.087], [12.814, 9.243, 3.733], [6.102, 8.142, 12.296], [0.394, 10.463, 5.416], [13.792, 3.463, 1.842]], "Se": [[8.26, 3.58, 1.7], [9.625, 3.216, 12.919], [11.25, 0.791, 8.652], [7.042, 13.428, 3.197], [4.198, 12.625, 8.945], [4.075, 6.89, 12.447], [5.163, 4.843, 0.11], [14.594, 5.634, 11.746], [1.325, 8.177, 14.412], [0.786, 12.644, 4.562], [7.607, 12.94, 10.523], [2.077, 4.913, 6.952], [10.552, 2.767, 6.353], [3.07, 3.85, 0.105], [8.019, 6.486, 3.589], [11.757, 7.216, 3.166], [2.368, 13.974, 9.727], [0.578, 2.323, 3.425], [11.114, 10.868, 12.953], [7.128, 2.091, 5.109], [9.356, 13.979, 11.708], [7.381, 2.788, 10.857], [2.239, 4.771, 2.156], [3.607, 10.647, 1.427], [4.455, 11.922, 5.121], [5.971, 3.381, 1.863], [4.182, 5.91, 7.175], [14.603, 9.83, 11.15], [7.471, 3.92, 7.436], [10.999, 11.638, 8.912], [3.357, 2.024, 4.912], [12.064, 14.038, 0.434], [8.378, 9.133, 9.952], [11.122, 4.39, 9.913], [13.254, 13.738, 11.41], [2.4, 2.605, 7.007], [3.424, 8.028, 4.294], [0.534, 9.21, 3.388], [4.665, 0.289, 14.475], [0.118, 5.663, 1.796], [7.421, 11.672, 7.102], [12.59, 5.958, 6.879], [6.082, 13.113, 13.91], [3.497, 8.412, 0.671], [4.631, 6.128, 4.873], [5.171, 0.831, 5.725], [14.183, 2.659, 14.243], [3.333, 1.074, 10.902], [11.378, 5.941, 13.676], [2.789, 0.303, 13.121], [7.847, 5.928, 8.716], [3.363, 10.855, 12.175], [14.459, 2.138, 10.517], [11.571, 3.36, 2.548], [12.948, 7.68, 14.086], [7.816, 14.022, 7.181], [11.307, 1.591, 12.539], [8.915, 1.915, 0.164], [11.588, 7.911, 10.443], [6.246, 8.65, 6.807], [1.805, 10.004, 7.268], [6.045, 2.708, 8.866], [12.787, 9.971, 6.003], [4.532, 5.39, 10.654], [13.598, 0.982, 4.5], [6.87, 9.757, 3.428], [10.4, 14.459, 4.014], [9.8, 10.65, 2.968], [1.349, 13.718, 6.586], [9.571, 13.179, 0.239], [14.531, 0.427, 0.051], [7.863, 6.523, 12.445], [9.842, 8.569, 6.28], [6.025, 9.251, 10.196], [12.062, 10.919, 2.264], [6.698, 9.608, 14.042], [13.848, 4.69, 5.358], [9.312, 4.958, 4.977], [0.377, 4.318, 9.855], [0.137, 11.734, 14.528]]}}, "run_times": ["melt and quench on a learned NEP in LAMMPS, and an anneal on PET-MAD-S 1.6, 6 runs (100 atoms): 1,107 to 1,152 s each on 4 vCPUs (AMD EPYC).", "r²SCAN+rVV10 relaxation in VASP, 6 runs (100 atoms): 406 to 890 s each on 16 vCPUs (AMD EPYC, Intel Xeon).", "r²SCAN response to a field in VASP, 4 runs (100 atoms): 1,484 to 2,470 s each on 16 vCPUs (AMD EPYC).", "r²SCAN+rVV10 force constants in VASP, 4 runs (100 atoms): 428 to 716 s each on 16 vCPUs (AMD EPYC).", "r²SCAN+rVV10 elastic constants in VASP, 5 runs (100 atoms): 711 to 1,570 s each on 16 vCPUs (AMD EPYC).", "HSE06 levels in VASP, 4 runs (100 atoms): 145 to 248 s each on 16 vCPUs (AMD EPYC, Intel Xeon).", "r²SCAN optical spectrum in VASP, 4 runs (100 atoms): 359 to 758 s each on 16 vCPUs (AMD EPYC, Intel Xeon).", "r²SCAN+rVV10 elastic constants in VASP, with no result: 865 s on 16 vCPUs (AMD EPYC)."]}